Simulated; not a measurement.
{"formula": "Cs2AgSbCl6", "space_group": "Fm-3m", "property": "electric field gradients and quadrupole couplings", "method": {"name": "r²SCAN+rVV10", "program": "dft", "known_error": "In our tests on 74 crystals, 83 quadrupole couplings of various elements lay typically 10% from the measured ones, and within 25% four times in five, though small ones can be far off."}, "notes": ["The gradients are for atoms at rest. Vzz is the tensor's principal value of largest size. A coupling is the size of eQVzz/h, for the isotope's tabulated quadrupole moment Q (Stone, IAEA, INDC(NDS)-0833, 2021).", "Spin–orbit coupling is left out, which can move the gradients at and beside Sb. In our tests it moved some heavy elements' by next to nothing, and Bi's in Bi₂Se₃ by over half.", "The remaining notes are on the crystal's structure and ground state.", "r²SCAN+rVV10 puts Cu's and Ag's filled d levels too high, so such a compound's gap is typically 1 to 2 eV too narrow, and can close."], "values": {"sites": {"Cs": {"Vzz_1e21_V_per_m2": 0.0}, "Ag": {"Vzz_1e21_V_per_m2": 0.0}, "Sb": {"Vzz_1e21_V_per_m2": 0.0}, "Cl": {"Vzz_1e21_V_per_m2": 13.1, "asymmetry": 0.0, "Vzz_axis": "along ⟨100⟩ (along its bonds to Ag and Sb)", "isotope": "35Cl", "quadrupole_coupling_size_MHz": 25.9, "highest_NQR_line_MHz": 12.9}}}, "structure": {"cell": {"a": 10.616}, "sites": [["Cs", "8c", 0.25, 0.25, 0.25], ["Ag", "4a", 0, 0, 0], ["Sb", "4b", 0.5, 0.5, 0.5], ["Cl", "24e", 0.2512, 0, 0]], "relaxed_in": "r²SCAN+rVV10", "starting_structure": "a measured one from the Crystallography Open Database"}, "ground_state": {"method": "r²SCAN+rVV10", "program": "dft", "energy_above_hull_meV_per_atom": 0, "magnetic_order": "none"}, "notes_on_the_results": {"notes": ["Among the atoms of Cl, Vzz lies along 3 different directions.", "By Löwdin's projections, Cl's p orbital along the axis of Vzz holds 1.68 electrons, and the two across it 1.89 each on average. These counts move charge from anions to cations, so they compare only between sites with like neighbours, and to about 0.03 electron. In our tests such counts followed large changes of a gradient, but not always those of about 10%."]}, "run_times": {"this_property": ["r²SCAN+rVV10 single point with electric field gradients (10 atoms, 5×5×5 k-mesh): 12 s on 4 vCPUs (AMD EPYC).", "r²SCAN+rVV10 single point (10 atoms, 5×5×5 k-mesh): 14 s on 4 vCPUs (AMD EPYC).", "Together these used 1.7 vCPU-minutes."]}}